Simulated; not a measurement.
{"formula": "BiGaTeCl4", "space_group": "I-4", "property": "relaxed structure and formation energy", "method": {"name": "r²SCAN+rVV10", "program": "dft"}, "notes": ["A learned potential took the relaxation's first steps, and DFT finished it. No distortion of lower symmetry was looked for, except any that an order of spins or orbitals brings, so the crystal may be unstable against one.", "The values with spin–orbit coupling rest on a further run, with no atom moved. All the others leave it out. In our tests on four compounds of Pb, formation energies lay 0.12 eV per atom below measured enthalpies on average without the coupling, and 0.03 below with it.", "The hull is built from a list of measured and predicted phases of these elements, in the same method. Most of those were relaxed by a learned potential and then loosely by DFT, which in a few left the potential's cell as it was.", "Without spin–orbit coupling, which lowers free atoms of Tl, Pb, Bi and Po, the cohesive energy is too high.", "A label such as Cl1 counts that element's sites, in the structure's order.", "Our list of phases has no other structure of this formula, so none was compared.", "Without spin–orbit coupling, the gap in r²SCAN+rVV10 of a compound of Pb, Bi or Po can be far wider than the real one, as it is in PbTe and Bi₂Te₃.", "With spin–orbit coupling a gap in r²SCAN+rVV10 is usually too narrow, so it needn't be nearer the real one than the gap without."], "caution": "Some of these results are doubtful; see the notes after them.", "values": {"formation_energy_eV_per_atom": -1.107, "energy_above_hull_meV_per_atom": 0, "cohesive_energy_eV_per_atom": 3.01, "band_gap_eV": 2.34, "gap_is_direct": false, "least_direct_gap_eV": 2.38, "density_g_per_cm3": 4.25, "volume_Å3_per_atom": 30.62, "magnetic_order": "none", "formation_energy_with_spin_orbit_eV_per_atom": -1.072, "band_gap_with_spin_orbit_eV": 1.08, "least_direct_gap_with_spin_orbit_eV": 1.1, "dimensions_of_bonding": 3, "is_polar": false, "nearest_neighbours_Å": {"Ga–Cl": 2.15, "Bi–Te": 2.97}, "neighbours": {"Bi": "3 Te (2 at 2.97 and 1 at 3.02 Å) and 3 Cl (1 at 3.03, 1 at 3.16 and 1 at 3.18 Å) [2 more Cl at 3.62 to 3.66 Å]", "Ga": "4 Cl at 2.15 to 2.21 Å [GaCl₄ tetrahedron, angles 103 to 115°]", "Te": "3 Bi (2 at 2.97 and 1 at 3.02 Å)", "Cl1, Cl3 and Cl4": "1 Ga at 2.19 to 2.21 Å and 1 Bi at 3.03 to 3.18 Å (Ga–Cl–Bi 104 to 132°)", "Cl2": "1 Ga at 2.15 Å"}, "lowest_mixture_of_other_formulas": [{"formula": "BiGaCl6", "space_group": "P2_1/c", "share_of_atoms": 0.571, "formation_energy_eV_per_atom": -1.312, "structure_is_by_analogy": true}, {"formula": "BiTeCl", "space_group": "P6_3mc", "share_of_atoms": 0.214, "formation_energy_eV_per_atom": -0.718, "structure_is_from": "the Materials Project"}, {"formula": "GaTeCl", "space_group": "Pnnm", "share_of_atoms": 0.214, "formation_energy_eV_per_atom": -0.877, "structure_is_from": "the Materials Project"}], "energy_above_that_mixture_meV_per_atom": -15}, "structure": {"cell": {"a": 12.229, "c": 11.464}, "sites": [["Bi", "8g", 0.0579, 0.165, 0.1243], ["Ga", "8g", 0.0722, 0.3007, 0.4581], ["Te", "8g", 0.0553, 0.1582, 0.8611], ["Cl", "8g", 0.0483, 0.1348, 0.3869], ["Cl", "8g", 0.0805, 0.6307, 0.5168], ["Cl", "8g", 0.1111, 0.6488, 0.1877], ["Cl", "8g", 0.1862, 0.2949, 0.6054]], "relaxed_in": "r²SCAN+rVV10", "before_relaxation": {"source": "a guess, made by putting other elements into another crystal's structure, and relaxing or resizing it with learned potentials", "space_group": "I-4", "cell": {"a": 12.463, "c": 11.603}, "sites": [["Bi", "8g", 0.0552, 0.1635, 0.1246], ["Ga", "8g", 0.0794, 0.3001, 0.4569], ["Te", "8g", 0.0534, 0.1565, 0.8633], ["Cl", "8g", 0.0574, 0.1368, 0.3842], ["Cl", "8g", 0.0708, 0.6346, 0.5161], ["Cl", "8g", 0.1115, 0.6542, 0.1868], ["Cl", "8g", 0.1928, 0.2935, 0.6016]]}}, "notes_on_the_results": {"notes": ["Through its 3 Te and 3 Cl, Bi shares edges with 3 Bi, and corners with 3 Ga. Through its 4 Cl, Ga shares corners with 3 Bi.", "The formation energy is relative to rhombohedral Bi, α-Ga, trigonal Te and Cl₂ molecules.", "No moments survive from a start with parallel spins.", "The band gap is indirect, from the zone-boundary point k = (0.5, 0.5, 0) to the zone-boundary point k = (0.5, 0, 0.5). The least direct gap lies at the zone-boundary point k = (0.5, 0, 0.5). Here k is in the reciprocal axes of the conventional cell.", "Its band edges weren't searched for again with spin–orbit coupling, so its gap with that may be too wide."], "on_the_method": {"known_error": "On compounds with a large volume per atom in our tests, it missed measured formation enthalpies by 0.06 eV per atom and volumes by 1.7% on average. Its competing phases and elements may have used any of our builds. Put on one zero, their energies agreed within 0.13 meV per atom in nine of ten, but about one magnetic run in fifty ended in another state."}}, "run_times": {"relaxation_and_ground_state": ["The learned potential PET-MAD, first guess at the structure, which DFT may not use (28 atoms): 13 s on 4 vCPUs (AMD EPYC).", "r²SCAN+rVV10 single point (28 atoms, 16 k-points, spin-polarised): 20 s on 16 vCPUs (Intel Xeon).", "r²SCAN+rVV10 single point (28 atoms, 2×2×2 k-mesh): 13 s on 4 vCPUs (Intel Xeon).", "r²SCAN+rVV10 relaxation, 2 runs (28 atoms): 29 s (45 k-points, 2 steps) and 43 s (16 k-points, 9 steps) on 16 vCPUs (Intel Xeon).", "r²SCAN+rVV10 single point with band energies, 2 runs (28 atoms, 16 k-points): 24 s (bands at 15 k-points) and 30 s (bands at 16 k-points) on 16 vCPUs (Intel Xeon).", "r²SCAN+rVV10+SOC single point with band energies (28 atoms, 2×2×2 k-mesh, bands at 8 k-points): 29 s on 16 vCPUs (Intel Xeon).", "Together these used 48 vCPU-minutes."]}}